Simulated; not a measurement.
{"formula": "VAu", "space_group": "C2/m", "property": "Mössbauer parameters", "of": {"nucleus": "197Au"}, "method": {"name": "r²SCAN", "program": "dft", "known_error": "Those of linear gold(I) were 11 to 38% too small, and those of square-planar gold(III) up to 1.9 mm/s off, most of all where the measured one is near zero. These runs use the DFT code's usual PAW data, as the ground state did."}, "notes": ["The hyperfine field rests on the calculated magnetic order, leaves out its orbital and dipolar parts, which can be as large, and isn't given as a value. It has hardly been tested at this nucleus, and may be several times off.", "Spin–orbit coupling is left out, which can move the gradients at and beside Au. In our tests it moved some heavy elements' by next to nothing, and Bi's in Bi₂Se₃ by over half.", "The gradients are those of the magnetic state, whose order, uneven filling of the orbitals or slight distortion can give a site a gradient or an asymmetry that the structure's symmetry forbids.", "The line was fitted to shifts from −1.47 to +2.45 mm/s, so one outside that range may be further off.", "The remaining notes are on the crystal's structure and ground state.", "r²SCAN can give a metal moments that are too large, or that the real one lacks, and can choose the wrong order."], "values": {"sites": {"Au": {"isomer_shift_mm_per_s": null, "quadrupole_splitting_mm_per_s": 0.27, "Vzz_1e21_V_per_m2": 2.55, "asymmetry": 0.13, "Vzz_axis": "at 51° to its shortest bond (to V)", "contact_hyperfine_field_T": null}}}, "structure": {"cell": {"a": 3.969, "b": 3.977, "c": 8.051, "beta": 92.6}, "sites": [["V", "4i", 0.2057, 0, 0.1154], ["Au", "4i", 0.2649, 0, 0.6421]], "relaxed_in": "r²SCAN", "starting_structure": "a calculated one from the Alexandria database"}, "ground_state": {"method": "r²SCAN", "program": "dft", "energy_above_hull_meV_per_atom": 107, "magnetic_order": "antiferromagnetic"}, "notes_on_the_results": {"notes": ["The parameters are for atoms at rest. Velocities are for the γ ray of 77.3 keV. The splitting has the sign of eQVzz, for the ground level's tabulated quadrupole moment Q of +547 mb (Stone, IAEA, INDC(NDS)-0833, 2021).", "At Au the isomer shift comes out as +2.66 mm/s.", "At Au the calculation gives a contact hyperfine field of size 10.5 T.", "By Löwdin's projections in the DFT code, Au's d orbitals hold 9.67 electrons, and dxy + dx²−y² − (dxz + dyz)/2 − dz² is 0.00, with z along the axis of Vzz. These counts move charge from anions to cations, so they compare only between sites with like neighbours, and to about 0.03 electron. A positive imbalance makes Vzz more positive, but uneven p orbitals, which aren't counted, often outweigh it.", "The isomer shift is against a source in Pt, from the density at the nucleus by a straight line that is fitted to the measured shifts of 12 sites. It misses those by nearly a fifth of their range, so the shift isn't given as a value.", "The remaining notes are on the crystal's structure and ground state.", "The crystal's relaxation began in space group P2_1/m with 4 atoms in the primitive cell, and didn't keep that symmetry.", "Another structure of this formula, one built by analogy with a form of TaAu, in space group P4/mmm, lies 71 meV per atom below the crystal."]}, "run_times": {"this_property": ["r²SCAN single point with electric field gradients (8 atoms, 3,080 k-points, spin-polarised): 3.3 min on 16 vCPUs (Intel Xeon).", "r²SCAN single point with electric field gradients on a coarser k-mesh as a check (8 atoms, 1,408 k-points, spin-polarised): 86 s on 16 vCPUs (Intel Xeon).", "r²SCAN single point (8 atoms, 672 k-points, spin-polarised): 54 s on 16 vCPUs (AMD EPYC).", "Together these used 90 vCPU-minutes."]}}